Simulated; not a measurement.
{"formula": "CoRh2TiO6", "space_group": "R3", "property": "magnetic ordering temperature, exchange couplings and magnons", "method": {"name": "r²SCAN+U (U = 2.3 eV on Co and 1.4 eV on Ti) fit to collinear orders' energies, with a classical Monte Carlo", "program": "The DFT code and UppASD 6.0.2", "known_error": "On oxides and fluorides with a U it was mostly too low, and came within a quarter of the measured ordering temperature for 7 of 9 in our first test but only 1 of 11 in a second, where it gave 0.1 to 2 times the measured one, and it was far too high for a ferromagnetic iodide."}, "notes": ["These values belong to the calculated collinear order, which may well not be the real one, and another order would have others.", "The couplings are from the energies of collinear orders, with the relaxed crystal held. 18 runs were made, in cells of up to 40 atoms. The k-meshes have 24 to 60 points.", "The Curie–Weiss temperature is much rougher than an ordering temperature, and can have the wrong sign where couplings compete.", "A coupling's neighbours are the number of such pairs that an atom of its first site has, on average.", "With the same couplings, quantum spins S would have mean-field and Curie–Weiss temperatures (S + 1)/S times as large as these classical ones.", "With a U the couplings and magnons may still be too strong. Classical spins order too low, which can hide that in the temperature.", "The remaining notes are on the crystal's structure and ground state.", "In our tests on oxides, the gap in r²SCAN with a U missed measured ones by 0.5 eV on average, and was about as often too wide as too narrow.", "r²SCAN+U can choose the wrong magnetic order, or give one to a crystal that really has none."], "caution": "The crystal's structure or ground state is in some doubt; see the notes after the results.", "structure": {"cell": {"a": 5.098, "c": 13.91}, "sites": [["Co", "3a", 0, 0, 0], ["Rh", "3a", 0, 0, 0.2023], ["Rh", "3a", 0, 0, 0.7016], ["Ti", "3a", 0, 0, 0.5033], ["O", "9b", 0.0015, 0.7025, 0.605], ["O", "9b", 0.007, 0.3223, 0.1105]], "relaxed_in": "r²SCAN+U (U = 2.3 eV on Co and 1.4 eV on Ti)", "starting_structure": "a calculated one from the Alexandria database"}, "values": {"curie_temperature_K": 1.0, "mean_field_temperature_K": 1.9, "curie_weiss_temperature_K": 1.9, "model_keeps_the_order": true, "magnon_bandwidth_meV": 0.59, "spin_wave_stiffness_meV_Å2": 0.35, "exchange_stiffness_pJ_per_m": 0.0, "mean_spins_with_what_they_induce_μB": {"Co": 3.0}, "chief_couplings": [{"pair": "Co–Co", "distance_Å": 5.1, "neighbours": 6, "J_meV": 0.08}, {"pair": "Co–Co", "distance_Å": 5.49, "neighbours": 6, "J_meV": 0.03}, {"pair": "Co–Co", "distance_Å": 7.49, "neighbours": 6, "J_meV": -0.03}, {"pair": "Co–Co", "distance_Å": 9.06, "neighbours": 6, "J_meV": -0.01}]}, "ground_state": {"method": "r²SCAN+U", "program": "dft", "energy_above_hull_meV_per_atom": 33, "magnetic_order": "ferromagnetic", "kind_of_order_is_decided_in_this_method": false}, "notes_on_the_results": {"notes": ["They are fitted to E = −Σ J e·e over pairs of unit vectors, so a positive J favours parallel spins. There are 6 couplings, out to 9.1 Å, which take in those of longer bonds. Of the couplings, 2 are too small to tell from none, and taken as none. The fit misses the energies by 0.00 meV per spin, where those energies span 0.45 meV per spin.", "All of one atom's couplings add up to: Co +0.50 meV.", "In the model this order is stable against every small turn, so no spiral, canting or other order lies lower.", "The magnons are from linear spin-wave theory without anisotropy. Their stiffness is the geometric mean of three principal values that run from 0.03 to 1.2 meV Å².", "The remaining notes are on the crystal's structure and ground state.", "The magnetic order is undecided, since the lowest states are too close to rank with confidence.", "The gap depends on the order: in r²SCAN+U and on the same k-points, another state, with opposed spins and no net moment, has a gap that is 0.09 eV wider."]}, "run_times": {"this_property": ["r²SCAN+U single point, 2 runs (20 atoms, 49 k-points, spin-polarised): 25 to 30 s each on 4 vCPUs (AMD EPYC).", "r²SCAN+U single point, 16 runs (spin-polarised): from 15 s (20 atoms, 54 k-points) to 65 s (40 atoms, 24 k-points) on 16 vCPUs (AMD EPYC), summing to 9.5 min.", "UppASD, classical Heisenberg Monte Carlo temperature scan with the model's ground state and spin waves (1 spin and 12 couplings per cell, supercells of some thousands of spins): 26 s on 16 vCPUs (AMD EPYC).", "Together these used 2.7 vCPU-hours."]}}